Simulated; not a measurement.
{"material": "Rh(111) on Sn-ended CaSnO₃(010) (orthorhombic perovskite structure)", "family": "metal films on oxides and halides", "design": {"metal": "Rh(111)", "substrate": "CaSnO3(010):Sn"}, "interface": "Rh(111) on Sn-ended CaSnO₃(010) (orthorhombic perovskite structure)", "metal_structure": "fcc", "model": "A clean film on a clean face, at 0 K. It is strained to a common cell with at least six of its atoms to a layer, and never to a smaller one or a multiple of that, even where the two lattices match, so it usually meets the face at many different sites. The work of adhesion is the work to part them, or twice the metal's surface energy if that is less. The contact angle follows from it by the Young–Dupré equation.", "method": "r²SCAN+rVV10 with PAW at 450 eV, in the DFT code. The learned potential PET-MAD searched for the face's reconstruction and the film's placing, and DFT relaxed the lowest that it found, with the ceramic's lower half held and the film's outer layers rigid. There is no dipole correction. Each material's crystal and surface energy, and an insulator's band edges, were calculated once beforehand, and aren't among this design's timed runs.", "check_against_measurements": {"summary": "The work of adhesion was compared with published wetting, mostly read at second hand (Harding 1970, Ogino 1973, Li 1992, Gladkikh 2015, and others). Nearly all is of liquid drops, whose works were divided by 0.78, the median ratio of the liquids' measured tensions to the calculated surface energies. On 46 pairs, changes were 0.73 J/m² off, against 0.84 for predicting none, but changes of substrate alone were no better than predicting none, and Fe, Co and Ni on silica came out about 1 J/m² too low. So the least change is supported only for a change of metal. A single contact angle, fitted to all pairs, does better, at 0.60. Pairs that reacted in the laboratory were left out, though some are allowed here, such as Ti on MgO. The angle was not scored, and the height and the barrier are unchecked. Three pairs that were found later, on Y₂O₃ and BaTiO₃, were missed by 0.4 to 0.6 J/m², and leave those figures nearly as they are. Only 16 of the listed crystals were compared, so the rest are unchecked, as are films of Sb, Bi and compounds.", "properties": {"work of adhesion": {"bar": "missed, with an error in a change of 0.73 J/m² where at most 0.45 was allowed, and 73% of signs right where 80% were needed", "least_change_taken_as_resolved": "0.8 J/m²"}}, "failed": {"a work of adhesion's change between two substrates": "an error in a change of 0.68 J/m², against a bar of 0.45 and 0.60 for predicting no change"}}, "warnings": ["This face's ending names its highest atoms, or an ionic crystal's highest cation, which needn't make up its whole outer plane."], "work_of_adhesion_J_per_m2": 2.2, "work_to_part_J_per_m2": 2.2, "work_to_part_before_sides_relax_J_per_m2": 2.8, "work_to_part_by_PET_MAD_J_per_m2": 1.64, "contact_angle_degrees": 100, "metal_surface_energy_J_per_m2": 2.67, "ceramic_surface_energy_mean_of_both_faces_J_per_m2": 1.57, "first_layer_above_highest_ceramic_atom_angstrom": 1.84, "first_layer_to_nearest_ceramic_atom": {"Rh–Ca": {"least_angstrom": 4.43, "mean_angstrom": 4.7}, "Rh–O": {"least_angstrom": 2.06, "mean_angstrom": 2.64}, "Rh–Sn": {"least_angstrom": 2.6, "mean_angstrom": 2.93}}, "in_the_top_angstrom_of_a_cell_of_the_bare_face": "4 O and 2 Sn", "area_angstrom2": 62.3, "film_principal_strains": [0.0677, -0.0603], "angle_as_laid_between_film_shortest_in_plane_bond_and_face_shortest_repeat_degrees": 0.0, "k_mesh": [5, 2, 1], "electron_barrier_with_HSE06_edges_eV": 1.76, "ceramic_HSE06_gap_on_its_mesh_eV": 4.28, "barrier_range_over_the_middle_atoms_eV": 0.2, "barrier_definition": "The bulk's HSE06 conduction edge, lined up on the electrostatic potential at the slab's middle atoms, less the slab's r²SCAN+rVV10 Fermi level. The range is the span of those atoms' line-ups. That span is between single sites of a thin, relaxed slab, and isn't the mean's error. In 173 test designs the innermost atoms alone moved the mean by at most about 0.25 eV.", "bulk_HSE06_and_r2SCAN_edges_seconds_on_16_CPUs": 194, "crystals": ["CaSnO₃ is indexed in Pnma, with a = 5.670 Å, b = 7.870 Å, c = 5.498 Å, as DFT relaxed it. It started from the Crystallography Open Database's entry 9015404, which PET-MAD relaxed first."], "structure_relaxed_by_PET_MAD": {"cell_angstrom": [[5.498, 0.0, 0.0], [0.0, 11.341, 0.0], [0.0, 0.0, 33.794]], "elements": ["Ca", "Ca", "Ca", "Ca", "O", "O", "O", "O", "O", "O", "O", "O", "Sn", "Sn", "Sn", "Sn", "O", "O", "O", "O", "Ca", "Ca", "Ca", "Ca", "O", "O", "O", "O", "O", "O", "O", "O", "Sn", "Sn", "Sn", "Sn", "O", "O", "O", "O", "Ca", "Ca", "Ca", "Ca", "O", "O", "O", "O", "O", "O", "O", "O", "Sn", "Sn", "Sn", "Sn", "O", "O", "O", "O", "Ca", "Ca", "Ca", "Ca", "O", "O", "O", "O", "O", "O", "O", "O", "Sn", "Sn", "Sn", "Sn", "O", "O", "O", "O", "Rh", "Rh", "Rh", "Rh", "Rh", "Rh", "Rh", "Rh", "Rh", "Rh", "Rh", "Rh", "Rh", "Rh", "Rh", "Rh", "Rh", "Rh", "Rh", "Rh", "Rh", "Rh", "Rh", "Rh", "Rh", "Rh", "Rh", "Rh", "Rh", "Rh", "Rh", "Rh", "Rh", "Rh", "Rh", "Rh", "Rh", "Rh", "Rh", "Rh"], "positions_angstrom": [[2.871, 0.36, 5.681], [2.871, 6.03, 5.681], [5.37, 3.195, 5.681], [5.37, 8.865, 5.681], [3.223, 2.606, 5.5], [3.223, 8.276, 5.5], [5.018, 5.441, 5.5], [5.018, 11.111, 5.5], [1.713, 4.588, 7.066], [1.713, 10.258, 7.066], [1.03, 1.754, 7.066], [1.03, 7.424, 7.066], [2.73, 2.85, 7.451], [2.73, 8.521, 7.451], [0.014, 0.015, 7.451], [0.014, 5.686, 7.451], [3.796, 1.109, 7.883], [3.796, 6.779, 7.883], [4.446, 3.944, 7.883], [4.446, 9.614, 7.883], [2.822, 5.36, 9.44], [2.822, 11.03, 9.44], [5.422, 2.525, 9.439], [5.422, 8.195, 9.439], [2.181, 3.057, 9.436], [2.181, 8.728, 9.436], [0.565, 0.222, 9.436], [0.565, 5.892, 9.436], [4.416, 3.97, 10.986], [4.416, 9.64, 10.986], [3.829, 1.135, 10.986], [3.829, 6.805, 10.986], [0.001, 11.34, 11.4], [0.001, 5.67, 11.4], [2.747, 2.834, 11.4], [2.747, 8.505, 11.4], [1.084, 1.697, 11.836], [1.084, 7.367, 11.836], [1.665, 4.532, 11.836], [1.665, 10.203, 11.836], [2.676, 0.308, 13.376], [2.68, 5.964, 13.384], [0.064, 3.129, 13.37], [0.067, 8.808, 13.386], [3.299, 2.643, 13.39], [3.303, 8.285, 13.378], [4.946, 5.448, 13.391], [4.937, 11.142, 13.376], [1.679, 4.552, 14.989], [1.671, 10.219, 14.939], [1.069, 1.719, 14.948], [1.072, 7.37, 14.968], [2.738, 2.833, 15.376], [2.747, 8.511, 15.352], [5.494, 0.01, 15.352], [5.495, 5.663, 15.375], [3.818, 1.138, 15.754], [3.833, 6.804, 15.762], [4.402, 3.977, 15.809], [4.426, 9.635, 15.722], [2.817, 5.356, 17.292], [2.799, 11.056, 17.284], [5.405, 2.555, 17.369], [5.431, 8.192, 17.268], [2.162, 3.046, 17.398], [2.16, 8.735, 17.332], [0.561, 0.23, 17.335], [0.573, 5.864, 17.411], [4.301, 4.065, 18.841], [4.351, 9.71, 18.632], [3.876, 1.196, 18.744], [3.846, 6.876, 18.708], [-0.057, 11.274, 19.268], [-0.084, 5.71, 19.348], [2.759, 2.781, 19.353], [2.804, 8.522, 19.272], [0.928, 1.771, 19.658], [0.954, 7.632, 19.668], [1.639, 4.57, 19.866], [1.813, 10.387, 19.63], [9.622, 3.727, 21.766], [6.838, 3.849, 21.843], [5.219, 5.988, 21.927], [8.13, 5.971, 21.76], [6.371, 8.19, 21.678], [4.748, 10.538, 21.768], [9.084, 8.305, 21.789], [7.482, 10.521, 21.692], [5.993, 1.488, 21.669], [8.745, 1.372, 21.754], [10.028, 2.146, 23.893], [7.267, 2.189, 23.902], [5.549, 4.449, 24.013], [8.326, 4.456, 23.968], [6.638, 6.736, 23.976], [5.053, 8.974, 23.948], [9.313, 6.775, 23.982], [7.718, 9.016, 23.918], [6.093, 11.284, 23.904], [8.828, 11.259, 23.973], [4.702, 0.669, 26.107], [7.45, 0.669, 26.107], [5.801, 2.937, 26.107], [8.55, 2.937, 26.107], [6.901, 5.205, 26.107], [5.251, 7.473, 26.107], [9.65, 5.205, 26.107], [8.0, 7.473, 26.107], [6.351, 9.741, 26.107], [9.1, 9.741, 26.107], [9.833, 3.693, 28.294], [7.084, 3.693, 28.294], [5.435, 5.961, 28.294], [8.184, 5.961, 28.294], [6.534, 8.229, 28.294], [4.885, 10.497, 28.294], [9.283, 8.229, 28.294], [7.634, 10.497, 28.294], [5.984, 1.425, 28.294], [8.733, 1.425, 28.294]]}, "structure_relaxed_by_DFT": {"cell_angstrom": [[5.498, 0.0, 0.0], [0.0, 11.341, 0.0], [0.0, 0.0, 33.794]], "elements": ["Ca", "Ca", "Ca", "Ca", "O", "O", "O", "O", "O", "O", "O", "O", "Sn", "Sn", "Sn", "Sn", "O", "O", "O", "O", "Ca", "Ca", "Ca", "Ca", "O", "O", "O", "O", "O", "O", "O", "O", "Sn", "Sn", "Sn", "Sn", "O", "O", "O", "O", "Ca", "Ca", "Ca", "Ca", "O", "O", "O", "O", "O", "O", "O", "O", "Sn", "Sn", "Sn", "Sn", "O", "O", "O", "O", "Ca", "Ca", "Ca", "Ca", "O", "O", "O", "O", "O", "O", "O", "O", "Sn", "Sn", "Sn", "Sn", "O", "O", "O", "O", "Rh", "Rh", "Rh", "Rh", "Rh", "Rh", "Rh", "Rh", "Rh", "Rh", "Rh", "Rh", "Rh", "Rh", "Rh", "Rh", "Rh", "Rh", "Rh", "Rh", "Rh", "Rh", "Rh", "Rh", "Rh", "Rh", "Rh", "Rh", "Rh", "Rh", "Rh", "Rh", "Rh", "Rh", "Rh", "Rh", "Rh", "Rh", "Rh", "Rh"], "positions_angstrom": [[2.871, 0.36, 5.681], [2.871, 6.03, 5.681], [5.37, 3.195, 5.681], [5.37, 8.865, 5.681], [3.223, 2.606, 5.5], [3.223, 8.276, 5.5], [5.018, 5.441, 5.5], [5.018, 11.111, 5.5], [1.713, 4.588, 7.066], [1.713, 10.258, 7.066], [1.03, 1.754, 7.066], [1.03, 7.424, 7.066], [2.73, 2.85, 7.451], [2.73, 8.521, 7.451], [0.014, 0.015, 7.451], [0.014, 5.686, 7.451], [3.796, 1.109, 7.883], [3.796, 6.779, 7.883], [4.446, 3.944, 7.883], [4.446, 9.614, 7.883], [2.822, 5.36, 9.44], [2.822, 11.03, 9.44], [5.422, 2.525, 9.439], [5.422, 8.195, 9.439], [2.181, 3.057, 9.436], [2.181, 8.728, 9.436], [0.565, 0.222, 9.436], [0.565, 5.892, 9.436], [4.416, 3.97, 10.986], [4.416, 9.64, 10.986], [3.829, 1.135, 10.986], [3.829, 6.805, 10.986], [0.001, 11.34, 11.4], [0.001, 5.67, 11.4], [2.747, 2.834, 11.4], [2.747, 8.505, 11.4], [1.084, 1.697, 11.836], [1.084, 7.367, 11.836], [1.665, 4.532, 11.836], [1.665, 10.203, 11.836], [2.677, 0.319, 13.361], [2.682, 5.974, 13.37], [0.068, 3.138, 13.357], [0.069, 8.821, 13.374], [3.306, 2.641, 13.382], [3.311, 8.284, 13.366], [4.94, 5.443, 13.38], [4.932, 11.147, 13.366], [1.676, 4.552, 14.958], [1.67, 10.226, 14.907], [1.073, 1.729, 14.933], [1.076, 7.375, 14.94], [2.741, 2.843, 15.359], [2.749, 8.52, 15.327], [5.497, 0.019, 15.332], [5.498, 5.671, 15.352], [3.823, 1.152, 15.74], [3.834, 6.811, 15.728], [4.398, 3.99, 15.8], [4.429, 9.644, 15.694], [2.829, 5.371, 17.263], [2.806, 11.06, 17.259], [5.409, 2.555, 17.339], [5.434, 8.207, 17.237], [2.159, 3.084, 17.378], [2.158, 8.754, 17.286], [0.575, 0.248, 17.298], [0.588, 5.871, 17.363], [4.351, 4.058, 18.845], [4.352, 9.729, 18.59], [3.874, 1.21, 18.698], [3.856, 6.893, 18.639], [-0.057, 11.291, 19.232], [-0.069, 5.748, 19.307], [2.773, 2.793, 19.319], [2.81, 8.528, 19.229], [0.923, 1.806, 19.62], [0.951, 7.639, 19.59], [1.747, 4.7, 19.866], [1.81, 10.397, 19.583], [9.735, 3.658, 21.679], [6.915, 3.763, 21.743], [5.195, 5.955, 21.885], [8.091, 5.941, 21.649], [6.382, 8.143, 21.609], [4.735, 10.499, 21.73], [9.077, 8.266, 21.761], [7.496, 10.469, 21.631], [5.943, 1.455, 21.618], [8.669, 1.375, 21.729], [9.972, 2.136, 23.837], [7.213, 2.164, 23.856], [5.569, 4.406, 23.936], [8.33, 4.416, 23.89], [6.653, 6.688, 23.888], [5.043, 8.936, 23.865], [9.305, 6.739, 23.903], [7.705, 8.98, 23.859], [6.078, 11.242, 23.84], [8.817, 11.226, 23.888], [4.714, 0.615, 26.026], [7.463, 0.615, 26.026], [5.814, 2.883, 26.026], [8.563, 2.883, 26.026], [6.913, 5.151, 26.026], [5.264, 7.419, 26.026], [9.662, 5.151, 26.026], [8.013, 7.419, 26.026], [6.364, 9.688, 26.026], [9.112, 9.688, 26.026], [9.846, 3.639, 28.214], [7.097, 3.639, 28.214], [5.447, 5.907, 28.214], [8.196, 5.907, 28.214], [6.547, 8.175, 28.214], [4.898, 10.444, 28.214], [9.296, 8.175, 28.214], [7.646, 10.444, 28.214], [5.997, 1.371, 28.214], [8.746, 1.371, 28.214]]}, "run_times": ["search of a film's placings with PET-MAD (120 atoms): 116 s on 16 vCPUs (AMD EPYC).", "r²SCAN+rVV10 relaxation of a slab, 5 runs (40 to 120 atoms): 22 to 488 s each on 16 vCPUs (AMD EPYC, Intel Xeon).", "r²SCAN+rVV10 levels of a slab (120 atoms): 116 s on 16 vCPUs (AMD EPYC)."]}